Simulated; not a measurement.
{"formula": "Ho2Ni12P7", "space_group": "P-6", "property": "plasma frequency and Fermi velocity", "method": {"name": "r²SCAN", "program": "Our DFT code and BoltzTraP2 26.3.1", "known_error": "In our tests on 28 metals, its plasma frequencies missed the measured ones by 13% in the median and were mostly too high, most of all in the magnets Fe and FeSn, at 1.7 and 2.6 times the measured."}, "notes": ["BoltzTraP2 interpolated the bands from 120 irreducible k-points. The sums over the Fermi surface are at 300 K, without spin–orbit coupling. The plasma frequency is Drude's, unscreened. All electrons are taken to have one mean free path λ, which isn't calculated. Correlations that make electrons heavier are left out.", "The remaining notes are on the crystal's structure and ground state.", "Ho is calculated as trivalent, with its 4f electrons held in the core, so their moment and levels are left out. Its PAW file is pslibrary's, regenerated with an added f projector that was set by agreement with VASP."], "values": {"plasma_frequency_eV": 1.89, "rms_fermi_velocity_1e5_m_per_s": 1.85, "resistivity_times_mean_free_path_1e-16_ohm_m2": 28.8, "lowest_plasma_frequency_eV": 1.17, "highest_plasma_frequency_eV": 2.82, "resistivity_times_mean_free_path_along_best_axis_1e-16_ohm_m2": 14.1, "resistivity_times_mean_free_path_along_worst_axis_1e-16_ohm_m2": 60.0}, "structure": {"cell": {"a": 8.964, "c": 3.657}, "sites": [["Ho", "1a", 0, 0, 0], ["Ho", "1d", "1/3", "2/3", 0.5], ["Ni", "3j", 0.1002, 0.395, 0], ["Ni", "3j", 0.3924, 0.2108, 0], ["Ni", "3k", 0.0479, 0.7644, 0.5], ["Ni", "3k", 0.5457, 0.1185, 0.5], ["P", "1e", "2/3", "1/3", 0], ["P", "3j", 0.0743, 0.629, 0], ["P", "3k", 0.2622, 0.0387, 0.5]], "relaxed_in": "r²SCAN", "starting_structure": "a calculated one from the Materials Project"}, "ground_state": {"method": "r²SCAN", "program": "our DFT code", "energy_above_hull_meV_per_atom": 0, "magnetic_order_without_4f_moments": "none"}, "notes_on_the_results": {"notes": ["The plasma frequency is 1.17 eV in the ab plane and 2.82 along c, with a root mean square of 1.89. On their own k-mesh, these sums have 0.48 states per eV and atom at the Fermi level.", "The resistivity times λ is 60.0 × 10⁻¹⁶ Ω m² in the ab plane and 14.1 along c, with a harmonic mean of 28.8."]}, "run_times": {"this_property": ["Our DFT code, r²SCAN single point with band energies, 3 runs (21 atoms, 275 k-points): from 20 s (bands at 42 k-points) to 90 s (bands at 320 k-points) on 16 vCPUs (AMD EPYC), summing to 2.4 min.", "BoltzTraP2, band interpolation and Boltzmann transport, 2 runs (21 atoms, 8 bands): 4 s (42 irreducible k-points) and 4 s (120 irreducible k-points) on 4 vCPUs (AMD EPYC).", "Together these used 38 vCPU-minutes."]}}